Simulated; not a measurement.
{"formula": "Hf3N4", "space_group": "I-43d", "property": "relaxed structure and ground state", "method": {"name": "r²SCAN", "program": "VASP 6.6.1", "in_general": "The crystal is relaxed with density functional theory in VASP, a plane-wave PAW code, using r²SCAN, a meta-GGA functional, with spin. DFT starts from a learned potential's guess (PET-MAD or PET-OMat) where that lies near the starting structure, and from the starting structure too where the guess goes far. A few collinear magnetic orders are tried wherever a moment survives, and the relaxation keeps the starting symmetry unless such an order lowers it. All this is at 0 K, for perfectly ordered crystals, without zero-point energy, spin–orbit coupling, a Hubbard U or long-range dispersion forces. VASP gives the energies, forces and stresses, and our own optimiser moves the atoms and the cell, with the stress corrected for the finite cutoff.", "caveats": ["In tests, the formation energies of hafnium's oxides and nitrides differed by up to 0.07 eV per atom between programs that used the same functional."]}, "structure": {"cell": {"a": 6.696}, "sites": [["Hf", "12a", 0.375, 0, 0.25], ["N", "16c", 0.066, 0.066, 0.066]], "relaxed_in": "r²SCAN", "starting_structure": "a measured one from the Crystallography Open Database", "before_relaxation": {"space_group": "I-43d", "cell": {"a": 6.701}, "sites": [["Hf", "12a", 0.375, 0, 0.25], ["N", "16c", 0.063, 0.063, 0.063]]}}, "values": {"volume_Å3_per_atom": 10.72, "density_g_per_cm3": 13.09, "formation_energy_eV_per_atom": -1.819, "cohesive_energy_eV_per_atom": 7.3, "band_gap_eV": 1.35, "least_direct_gap_eV": 1.35, "magnetic_order": "none"}, "measured": ["Measured at an unlisted temperature: a = 6.701 Å (Zerr et al., Nature Materials, 2003; COD 1533300). That crystal was made under high pressure. The relaxed volume is 0.2% smaller. In the measured cell, the relaxed fractional coordinates put every atom within 0.04 Å of its measured place."], "notes_on_the_results": {"notes": ["Relaxed Hf₃N₄: space group I-43d, 14 atoms in the primitive cell, 10.72 Å³ per atom, 13.09 g/cm³", "Neighbours: Hf has 8 N (4 at 2.20 and 4 at 2.45 Å) and 12 Hf (8 at 3.13 and 4 at 3.74 Å). N has 6 Hf (3 at 2.20 and 3 at 2.45 Å).", "Formation energy: −1.819 eV per atom, from hcp Hf (space group P6_3/mmc) and N₂ molecules.", "Magnetism: no moments survive from a start with parallel spins.", "Band gap (r²SCAN): 1.35 eV, direct, at Γ."]}, "run_times": {"this_calculation": ["VASP, r²SCAN single point, 2 runs (14 atoms): 89 s (5×5×5 k-mesh) and 2.2 min (32 k-points, spin-polarised, light settings) on 4 vCPUs (AMD EPYC).", "The learned potential PET-OMat, finite-difference Hessian to precondition DFT's relaxation (14 atoms): 8 s on 4 vCPUs (AMD EPYC).", "VASP, r²SCAN relaxation (14 atoms, 32 k-points, 3 steps): 3.9 min on 4 vCPUs (AMD EPYC).", "VASP, r²SCAN single point with band energies (14 atoms, 4×4×4 k-mesh, bands at 34 k-points): 3.5 min on 4 vCPUs (AMD EPYC).", "Together these used 45 vCPU-minutes."]}}